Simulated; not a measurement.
{"formula": "NbS3", "space_group": "P-1", "property": "Seebeck coefficient against doping and temperature", "of": {"carriers": "electrons"}, "method": {"name": "Boltzmann equation at a constant relaxation time, on r²SCAN's bands with spin–orbit coupling and without rVV10", "program": "The DFT code and BoltzTraP2 26.3.1", "known_error": "In our tests on 18 doped crystals with gaps under 1 eV in r²SCAN, it missed 76 measured coefficients by 24 μV/K in the median, and nine in ten by under 100. Our checks add no k-points between the lines that a note describes, so a value can occasionally be off by several times what they show, above all where many bands cross near an edge, as in a supercell."}, "notes": ["The undoped values hang on the gap, and the coefficient above all on the assumption that electrons and holes have the same relaxation time. At 300 K they hold only for a perfect crystal, since a real one's defects can outnumber so few carriers.", "Each mass is that of one parabolic band with as many electrons and the same conductivity or Seebeck coefficient. Those are of the electrons alone, and count the undoped crystal's own among them.", "While one sign of carrier conducts, the coefficient depends on how the relaxation time changes with energy, and not on its length. The second set of values has scattering in proportion to the density of states, which in doped crystals missed measurements by more, nearly always falling short, and sometimes had the wrong sign.", "Doping only moves the Fermi level in the static crystal's bands, which is crude at 10²¹ per cm³. Phonon drag and polarons are left out, and whether the crystal can be so doped or so heated isn't calculated."], "caution": "Some of these results are doubtful; see the notes after them.", "structure": {"cell": {"a": 4.995, "b": 6.755, "c": 9.184, "alpha": 90.07, "beta": 97.19, "gamma": 90.02}, "sites": [["Nb", "2i", 0.2137, 0.0973, 0.3447], ["Nb", "2i", 0.2166, 0.6492, 0.3537], ["S", "2i", 0.0244, 0.6229, 0.8127], ["S", "2i", 0.0352, 0.133, 0.837], ["S", "2i", 0.26, 0.3661, 0.544], ["S", "2i", 0.2651, 0.8856, 0.5633], ["S", "2i", 0.3661, 0.8678, 0.1564], ["S", "2i", 0.3779, 0.3764, 0.1857]], "relaxed_in": "r²SCAN+rVV10", "starting_structure": "a calculated one from the Materials Project"}, "values": {"net_doping_per_cm3": [1e+18, 1e+19, 1e+20, 1e+21], "seebeck_coefficient_microvolt_per_K": {"300 K": [-508, -312, -138, -42], "600 K": [-328, -386, -226, -84], "900 K": [-248, -272, -269, -119]}, "seebeck_coefficient_with_scattering_by_density_of_states_microvolt_per_K": {"300 K": [-460, -266, -96, -11], "600 K": [-421, -349, -173, -39], "900 K": [-308, -300, -216, -64]}, "seebeck_coefficient_by_axis_microvolt_per_K": {"best conducting": {"300 K": [-507, -311, -141, -49], "600 K": [-491, -415, -238, -95], "900 K": [-392, -383, -293, -131]}, "second": {"300 K": [-514, -318, -138, -18], "600 K": [-221, -357, -206, -42], "900 K": [-114, -157, -223, -68]}, "third": {"300 K": [-485, -289, -102, -6], "600 K": [284, -156, -157, -19], "900 K": [281, 238, -79, -41]}}, "conductivity_over_relaxation_time_1e18_per_ohm_m_s": {"300 K": [0.045, 0.45, 4.1, 39], "600 K": [0.17, 0.45, 4.0, 38], "900 K": [1.2, 1.3, 4.1, 36]}, "conductivity_over_relaxation_time_by_axis_1e18_per_ohm_m_s": {"best conducting": {"300 K": [0.089, 0.87, 7.9, 90], "600 K": [0.3, 0.9, 8.2, 90], "900 K": [2.2, 2.6, 8.9, 89]}, "second": {"300 K": [0.04, 0.4, 3.8, 24], "600 K": [0.16, 0.39, 3.4, 22], "900 K": [1.1, 1.2, 3.1, 19]}, "third": {"300 K": [0.0073, 0.071, 0.57, 1.4], "600 K": [0.051, 0.063, 0.41, 1.3], "900 K": [0.33, 0.3, 0.36, 1.2]}}, "undoped_seebeck_coefficient_microvolt_per_K": {"300 K": -450, "600 K": -288, "900 K": -245}, "undoped_seebeck_coefficient_with_scattering_by_density_of_states_microvolt_per_K": {"300 K": -790, "600 K": -426, "900 K": -308}, "undoped_seebeck_coefficient_by_axis_microvolt_per_K": {"best conducting": {"300 K": -836, "600 K": -497, "900 K": -393}, "second": {"300 K": -264, "600 K": -162, "900 K": -109}, "third": {"300 K": 507, "600 K": 345, "900 K": 285}}, "undoped_conductivity_over_relaxation_time_1e18_per_ohm_m_s": {"300 K": 0.00065, "600 K": 0.15, "900 K": 1.2}, "undoped_conductivity_over_relaxation_time_by_axis_1e18_per_ohm_m_s": {"best conducting": {"300 K": 0.001, "600 K": 0.26, "900 K": 2.1}, "second": {"300 K": 0.00066, "600 K": 0.15, "900 K": 1.1}, "third": {"300 K": 0.00028, "600 K": 0.055, "900 K": 0.33}}, "undoped_carriers_of_each_sign_per_cm3": {"300 K": 1.1e+16, "600 K": 3e+18, "900 K": 2.5e+19}, "fermi_level_above_the_conduction_band_bottom_eV": {"300 K": [-0.09, -0.03, 0.05, 0.27], "600 K": [-0.17, -0.11, 0.02, 0.26], "900 K": [-0.15, -0.14, -0.03, 0.24]}, "conductivity_mass_in_electron_masses": {"300 K": [0.62, 0.63, 0.69, 0.73], "600 K": [0.69, 0.69, 0.71, 0.75], "900 K": [0.72, 0.72, 0.73, 0.77]}, "seebeck_mass_in_electron_masses": {"300 K": [1.1, 1.1, 1.2, 1.4], "600 K": [1.3, 1.3, 1.3, 1.5], "900 K": [1.4, 1.4, 1.4, 1.5]}, "highest_power_factor_over_relaxation_time_1e10_W_per_m_K2_s": {"300 K": 9.1, "600 K": 27, "900 K": 52}, "doping_at_that_power_factor_per_cm3": {"300 K": 4e+20, "600 K": 5e+20, "900 K": 9e+20}, "seebeck_coefficient_at_that_power_factor_microvolt_per_K": {"300 K": -81, "600 K": -119, "900 K": -123}, "with_a_coefficient_of_at_least_100_microvolt_per_K": {"highest_power_factor_over_relaxation_time_1e10_W_per_m_K2_s": {"300 K": 8.5}, "doping_at_that_power_factor_per_cm3": {"300 K": 2e+20}, "seebeck_coefficient_at_that_power_factor_microvolt_per_K": {"300 K": -100}}, "gap_of_these_bands_eV": 0.47}, "ground_state": {"method": "r²SCAN+rVV10", "program": "dft", "energy_above_hull_meV_per_atom": 21, "magnetic_order": "none"}, "notes_on_the_results": {"notes": ["The undoped crystal's own electrons and holes change the coefficient by 10 μV/K or more up to 10¹⁹ per cm³ at 600 K and up to 10²⁰ at 900 K, and the second set's often at heavier doping and lower temperature too. Those values hang on the gap, and on giving electrons and holes the same relaxation time. r²SCAN usually makes a gap too narrow. HSE06 gives these bands a gap of 1.09 eV.", "The bands have a gap of 0.47 eV, against a gap of 0.47 eV without spin–orbit coupling.", "Within 0.3 eV of their bottom, the conduction bands have minima at a point near k = (0.46, 0, 0.17) (2 valleys) and at the zone-boundary point k = (0.5, 0, 0) (one valley, 0.12 eV higher). Here k is in the reciprocal axes of the conventional cell. Valleys with a barrier of under 15 meV between them count as one. Where two bands cross, the interpolation can make the crossing look like a valley.", "The sums count the calculated bands' states within 1.2 eV of the band edges, with BoltzTraP2's limit on the Fermi function's argument (fd._FD_XMAX) set to 60. For the second set, our script finds the mean squared velocity at each energy in bins of 0.005 meV, on up to eight randomly shifted k-meshes.", "BoltzTraP2 interpolated the bands from 2,756 k-points that symmetry leaves distinct, and misses further points near the edges by about 1 meV. The crystal's lattice planes lie up to 9.1 Å apart, so each k-point near a band edge was put on a line of 16 across the zone, at right angles to those planes. As a check, the sums were repeated with lines of half as many, and with a Fourier series that is smoother from one line to the next, each time with other random shifts. That changes the given tables of Seebeck coefficients and conductivities by 1% or less, with a coefficient's size taken as at least 86 μV/K and at most 500.", "The values without an axis are for grains of all orientations side by side. In so low a symmetry the axes are the conductivity's principal ones, which are found anew at each doping and temperature. It can conduct under 5% as well along the third as it does at best, so the coefficient there is of little use, and a few carriers of the other sign can set it.", "The highest power factor is sought among the dopings of 10¹⁷ to 10²¹ per cm³ that give the coefficient the carriers' own sign, and leave the Fermi level within 0.5 eV of the gap. At 300 K its coefficient is under 100 μV/K in size, so the carriers' own conduction of heat would leave a poor thermoelectric.", "The remaining notes are on the crystal's structure and ground state.", "The crystal lies 21 meV per atom above another structure of this formula, one from the Materials Project in space group P2_1/m.", "In r²SCAN+rVV10, a gap as narrow as this crystal's is often half the real one, or less."]}, "run_times": {"this_property": ["r²SCAN single point, 2 runs (16 atoms): 10 s (36 k-points) and 17 s (128 k-points) on 4 vCPUs.", "r²SCAN single point with band energies, 2 runs (16 atoms, 84 k-points): 8 s (bands at 76 k-points) and 23 s (bands at 230 k-points) on 16 vCPUs.", "r²SCAN single point with band energies, 2 runs (16 atoms, 84 k-points): 12 s (bands at 30 k-points) and 19 s (bands at 15 k-points) on 4 vCPUs.", "r²SCAN+SOC single point with band energies, 13 runs (16 atoms, 72 k-points): from 23 s (bands at 68 k-points) to 4.7 min (bands at 240 k-points) on 16 vCPUs, summing to 28 min.", "BoltzTraP2, band interpolation and Boltzmann transport, 3 runs (16 atoms, 11 bands): from 21 s (1,380 irreducible k-points) to 70 s (2,756 irreducible k-points) on 4 vCPUs (AMD EPYC), summing to 2.2 min.", "BoltzTraP2, band interpolation and search for valleys (16 atoms, 11 bands, 599 irreducible k-points): 5 s on 4 vCPUs (AMD EPYC).", "Together these used 7.9 vCPU-hours."]}}